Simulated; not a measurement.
{"formula": "CaMgSi2P4", "space_group": "I-4", "property": "large polarons", "method": {"name": "r²SCAN, by Fröhlich's model and Feynman's solution of it, from the band masses, the Born charges and the vibrations at Γ", "program": "dft", "known_error": "In our tests on six simple semiconductors and halides, the electrons' coupling lay within 20% of the value that follows from measurements in five (listed by Devreese, arXiv:cond-mat/0004497) and was half of it in CuCl (whose measured phonon we took from memory), and holes, edges of d or f bands and compounds of Pb, Bi or Po weren't tested."}, "notes": ["Masses are in electron masses, at the polar phonons' energy from each band edge, and α is the Fröhlich coupling. The model leaves out short-range forces, which can trap a carrier whatever its α.", "Here k is in the reciprocal vectors of the cell that is given.", "The remaining notes are on the crystal's structure and ground state.", "The gap in r²SCAN is typically 20 to 30% too narrow, by our tests."], "caution": "Some of these results are doubtful; see the notes after them.", "structure": {"cell": {"a": 6.256, "c": 8.685}, "sites": [["Ca", "2a", 0, 0, 0], ["Mg", "2c", 0, 0.5, 0.25], ["Si", "2b", 0, 0, 0.5], ["Si", "2d", 0, 0.5, 0.75], ["P", "8g", 0.187, 0.2361, 0.6356]], "relaxed_in": "r²SCAN", "starting_structure": "a calculated one from the Open Quantum Materials Database"}, "values": {"electron_frohlich_coupling": 0.675, "electron_polaron_binding_meV": 24, "electron_polaron_mass_m_e": 0.57, "hole_frohlich_coupling": 0.698, "hole_polaron_binding_meV": 26, "hole_polaron_mass_m_e": 0.63, "mean_longitudinal_polar_phonon_meV": 36}, "ground_state": {"method": "r²SCAN", "program": "dft", "energy_above_hull_meV_per_atom": 65, "magnetic_order": "none"}, "notes_on_the_results": {"notes": ["ε∞ is 8.50 and ε₀ is 14.2, and 1/ε∞ − 1/ε₀, as a mean over directions, is 0.0468. The longitudinal polar modes that screen most lie between 14 and 67 meV. One mean stands for them only roughly.", "Electrons, at a point near k = (0, 0, 0.1): the conductivity mass is 0.51, and α uses ⟨√m⟩² = 0.51. Summed over the polar modes, α is 0.67, and with a mean phonon of 36 meV the length √(ħ/2mω) is 14.5 Å. The polaron is bound by 24.5 meV, and its mass is 0.57.", "Holes, at Γ: the conductivity mass is 0.54, and α uses ⟨√m⟩² = 0.61. Summed over the polar modes, α is 0.70, and with a mean phonon of 38 meV the length √(ħ/2mω) is 12.9 Å. The polaron is bound by 26.4 meV, and its mass is 0.63. With the band's anisotropy, the coupling is taken to add to the polaron's mass as α = 0.93 would in a round band. By direction and band, the masses run from about 0.26 to 1.1 or more, so one mass stands for them only roughly.", "The stiffness against its softest strain is too small, or too uncertain, to tell whether the structure is mechanically stable."]}, "run_times": {"this_property": ["r²SCAN DFPT Γ-point phonons, permittivity and Born charges with their ground state (8 atoms, 108 k-points, further k-points of its own for the field's response): 32 s on 16 vCPUs (Intel Xeon).", "r²SCAN single point with band energies, 4 runs (8 atoms, 4×4×4 k-mesh): from 8 s (bands at 14 k-points) to 19 s (bands at 98 k-points) on 4 vCPUs (Intel Xeon), summing to 51 s.", "Together these used 12 vCPU-minutes."]}}